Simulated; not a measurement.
{"formula": "Rb2Na2P2Se6", "space_group": "C2/m", "property": "electric field gradients and quadrupole couplings", "method": {"name": "r²SCAN+rVV10", "program": "dft", "known_error": "In our tests on 74 crystals, 83 quadrupole couplings of various elements lay typically 10% from the measured ones, and within 25% four times in five, though small ones can be far off."}, "notes": ["The gradients are for atoms at rest. Vzz is the tensor's principal value of largest size. A coupling is the size of eQVzz/h, for the isotope's tabulated quadrupole moment Q (Stone, IAEA, INDC(NDS)-0833, 2021). A site's number counts its element's sites in the structure's order.", "The remaining notes are on the crystal's structure and ground state.", "The gap in r²SCAN+rVV10 is typically 20 to 30% too narrow, by our tests."], "values": {"sites": {"Rb": {"Vzz_1e21_V_per_m2": -4.69, "asymmetry": 0.63, "isotope": "87Rb", "quadrupole_coupling_size_MHz": 15.1, "highest_NQR_line_MHz": 8.05}, "Na": {"Vzz_1e21_V_per_m2": 0.045, "asymmetry": 0.53, "Vzz_axis": "at 70° to its shortest bond (to Se)", "isotope": "23Na", "quadrupole_coupling_size_MHz": 0.114, "highest_NQR_line_MHz": 0.06}, "P": {"Vzz_1e21_V_per_m2": 0.23, "asymmetry": 0.2}, "Se1": {"Vzz_1e21_V_per_m2": 49.5, "asymmetry": 0.13}, "Se2": {"Vzz_1e21_V_per_m2": 48.3, "asymmetry": 0.13}}}, "structure": {"cell": {"a": 7.009, "b": 12.091, "c": 8.838, "beta": 106.9}, "sites": [["Rb", "4g", 0, 0.1819, 0], ["Na", "4h", 0, 0.3334, 0.5], ["P", "4i", 0.0499, 0, 0.6353], ["Se", "4i", 0.2242, 0, 0.2924], ["Se", "8j", 0.2277, 0.1501, 0.7044]], "relaxed_in": "r²SCAN+rVV10", "starting_structure": "a calculated one, made by putting other elements into a structure from the Materials Project or the Crystallography Open Database and relaxing it with the learned potential PET-OMat"}, "ground_state": {"method": "r²SCAN+rVV10", "program": "dft", "energy_above_hull_meV_per_atom": 14, "magnetic_order": "none"}, "run_times": {"this_property": ["r²SCAN+rVV10 single point with electric field gradients (12 atoms, 108 k-points): 16 s on 16 vCPUs (Intel Xeon)."]}}